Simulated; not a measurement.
{"material": "amorphous SiO₂/largely crystalline HfO₂ with an oxide layer of Tm", "family": "dipole layers between amorphous silica and largely crystalline hafnia", "design": {"dopant": "Tm", "codopant": null, "share": 50}, "added_cations_1e14_per_cm2": {"Tm": 7.26}, "method": "Learned potentials made this structure. NEP89 quenched the two films, and PET-MAD relaxed them, and then, with every mass set to 25 u, melted the middle of the stack at 5000 K, held it at 3200 K for 4.5 ps, cooled it to 1400 K in 9 ps and then to 100 K, and relaxed it. r²SCAN in our DFT code at 500 eV (PAW, Γ point, dipole correction) then relaxed it for up to 12 steps, towards 0.12 eV/Å. Atoms tagged 0 stayed where the potentials put them, and those tagged 2 moved as one body. The undoped stacks' and crystalline oxides' values were calculated beforehand in our DFT code, with the same PAW files. A threshold shift is the vacuum step of a blank, which is the same stack with a layer of HfO₂, less this stack's. The learned potential is poor for open 4f shells, so it melted Lu in place of Tm, and only the DFT relaxation tells the two apart. There Tm is trivalent, with its 4f electrons held in the core, so their levels are left out of the gap.", "check_against_measurements": "This method missed its check: for six elements, differences between mean shifts were 0.32 V off, where 0.25 was allowed and predicting no change gives 0.44. That supports a large change's direction, and not its size. The other quantities are unchecked. No measured shift was compared for Tm.", "limits": "There is no silicon channel, gate metal or fixed charge, and the layer was put at the interface by hand. The potentials have no explicit long-range electrostatics. PET-MAD's energies favour large dipoles more than r²SCAN's do, so it probably exaggerates differences between layers. The slab's free faces can set its gap. The melt's height is fixed by an assumed volume for each oxide, which the added thickness mostly repeats.", "note": "This is one small glass. Its step scatters from glass to glass by 0.6 to 1.2 V, depending on the layer, so only the mean of many is a prediction. A state's shares are as our DFT code divides it among the atoms, and another division would give other shares.", "caution": "Some of these results are doubtful; see the notes after them.", "zero_of_the_shifts": "The blank only adds HfO₂ to HfO₂, which should shift nothing, yet its vacuum step lies 0.26 ± 0.05 V from that of the stack with no layer, for an unknown cause. So the zero of these shifts is unsure by about that much, and those from the blank were mostly more negative than the measured ones.", "threshold_shift_of_all_cells_V": {"mean": -0.266, "standard_error": 0.083, "cells": 126, "mean_from_the_stack_with_no_layer": -0.01}, "r2SCAN": {"vacuum_step_hafnia_less_silica_eV": -0.693, "slab_gap_eV": 4.417, "highest_filled_state_shares": {"O": 0.95, "Si": 0.0, "Hf": 0.05, "Tm": 0.0}, "lowest_empty_state_shares": {"O": 0.61, "Si": 0.07, "Hf": 0.11, "Tm": 0.21}, "threshold_shift_V": -0.646, "largest_force_left_eV_per_angstrom": 0.325, "dopants": {"Tm": {"effective_coordination_number": 5.24, "oxygen_bond_angstrom": 2.216, "share_of_its_oxygens_on_Si": 0.45, "share_of_its_oxygens_on_Hf": 0.66}}, "Si_O_Si_bridges": 42, "oxygens_on_one_Si": 12, "O_O_bonds": 0}, "structure_from_the_learned_potentials": {"cell_angstrom": [10.5, 10.5, 29.0], "elements": "O Si O O O O Si O O O Si O O O Si O O Si O Si O Si O O O Si O Si Si O Si Si O O O O Si O O O O O Si O O O O O Si Si Si Si O O O O O O O O Si O O Si Si Si O O Si O Si O Hf O O O Hf Hf Hf O O O Hf Hf O O O Hf Hf O O Hf O O O O Hf O O Hf Hf Hf O O O O O O Hf O Hf O O O O O Hf O Hf Hf O Hf O Hf O O O O O O Hf O Hf O O O O O Hf Hf O O O O O O O O O Tm Tm Tm O O O Tm O Tm O Tm Tm O Tm O", "tags": "10101111011001011011101010001011110111000010000100101010010000010110110022222221112212211212111112211222112221112121212121212121221122121211121111111111111111111111", "positions_angstrom": [[7.983, 2.948, 13.637], [9.276, 6.598, 8.827], [1.422, 10.245, 10.458], [2.996, 5.014, 5.11], [7.589, 2.274, 11.143], [4.573, 7.781, 14.461], [8.95, 7.496, 11.643], [7.943, 0.656, 15.802], [1.563, 6.036, 6.841], [8.774, 6.508, 10.366], [10.477, 10.258, 11.199], [9.256, 2.443, 7.395], [2.486, 1.594, 8.835], [6.943, 10.294, 10.857], [8.118, 1.306, 7.284], [9.382, 0.481, 10.223], [1.634, 5.388, 10.258], [5.619, 5.34, 8.381], [3.652, 0.882, 11.217], [2.823, 0.398, 9.903], [10.159, 9.038, 15.583], [3.418, 9.474, 7.364], [5.089, 9.09, 12.174], [8.483, 7.932, 8.309], [2.994, 2.567, 13.287], [4.455, 5.193, 5.813], [5.246, 6.572, 5.451], [1.819, 4.564, 6.178], [6.646, 9.453, 12.178], [4.248, 5.209, 7.471], [3.976, 1.334, 12.775], [0.781, 4.01, 10.239], [3.774, 4.506, 11.837], [9.913, 4.152, 11.096], [0.328, 7.123, 8.774], [6.416, 4.368, 12.198], [7.008, 9.971, 15.17], [1.692, 2.98, 11.137], [0.644, 3.569, 8.682], [4.739, 2.2, 7.527], [10.146, 8.079, 6.399], [4.772, 8.794, 6.788], [4.376, 7.819, 12.878], [6.522, 4.073, 7.862], [7.016, 1.912, 6.25], [3.622, 9.763, 8.967], [6.17, 6.789, 7.909], [7.594, 8.126, 12.166], [5.922, 2.996, 6.771], [5.887, 7.631, 6.536], [7.83, 0.985, 10.213], [8.675, 8.676, 6.883], [5.51, 1.954, 12.748], [8.685, 10.321, 6.932], [10.39, 0.298, 12.687], [0.257, 4.085, 6.074], [2.465, 3.141, 6.699], [2.746, 7.648, 12.731], [2.119, 8.528, 7.217], [7.323, 1.287, 8.698], [10.026, 3.853, 7.528], [3.101, 0.407, 6.631], [5.366, 3.873, 5.511], [5.184, 5.164, 11.525], [0.922, 7.451, 7.28], [6.838, 2.818, 12.469], [10.315, 4.185, 18.06], [9.201, 5.213, 7.928], [2.45, 3.758, 12.353], [5.411, 5.266, 9.943], [3.167, 1.871, 7.379], [7.318, 8.254, 6.046], [9.818, 2.289, 22.36], [8.463, 9.293, 23.821], [3.212, 5.789, 23.831], [8.463, 5.788, 23.822], [9.831, 5.788, 22.354], [7.162, 4.036, 23.46], [9.831, 9.29, 22.352], [4.473, 4.232, 18.25], [7.29, 0.344, 18.864], [9.431, 9.1, 20.208], [1.916, 7.538, 23.461], [7.168, 7.539, 23.452], [4.404, 5.865, 20.294], [8.404, 0.553, 21.87], [6.013, 2.291, 23.889], [6.506, 1.32, 17.376], [3.083, 7.54, 19.699], [3.155, 4.031, 21.88], [4.161, 7.276, 18.09], [1.908, 0.541, 23.468], [9.244, 7.189, 17.916], [3.979, 9.34, 20.161], [0.733, 6.561, 16.285], [2.942, 2.674, 16.383], [1.001, 9.387, 17.131], [0.761, 2.289, 23.89], [5.684, 4.036, 22.076], [8.845, 4.005, 19.451], [5.693, 5.92, 18.656], [4.579, 5.789, 22.358], [0.435, 4.036, 22.077], [6.023, 5.794, 23.88], [4.455, 2.374, 20.319], [2.727, 8.812, 16.167], [3.167, 7.541, 21.876], [5.682, 0.543, 22.076], [4.566, 2.29, 22.367], [9.751, 6.612, 12.764], [9.047, 0.443, 19.6], [6.084, 2.845, 15.884], [6.024, 9.287, 23.882], [2.053, 2.453, 19.288], [5.694, 7.54, 22.064], [7.362, 5.385, 19.614], [7.161, 0.542, 23.459], [7.332, 8.422, 15.52], [4.578, 9.291, 22.36], [8.318, 7.382, 19.705], [3.204, 2.292, 23.849], [0.493, 6.118, 18.24], [8.405, 4.03, 21.872], [3.203, 3.962, 19.807], [0.771, 5.792, 23.884], [1.364, 8.035, 18.719], [3.212, 9.292, 23.832], [9.57, 2.303, 20.218], [0.435, 0.543, 22.077], [3.154, 0.553, 21.881], [8.15, 3.417, 15.738], [10.193, 0.414, 18.0], [1.91, 4.036, 23.467], [8.455, 2.291, 23.839], [2.049, 5.612, 19.401], [0.445, 7.54, 22.067], [8.718, 5.17, 15.082], [8.418, 7.541, 21.867], [3.458, 0.754, 19.566], [4.408, 4.01, 16.276], [4.676, 1.13, 17.979], [0.771, 9.286, 23.883], [2.295, 0.174, 18.068], [5.65, 10.211, 16.068], [3.811, 0.262, 13.92], [1.419, 4.857, 13.053], [10.138, 8.581, 11.244], [6.654, 7.744, 18.754], [5.159, 6.624, 12.143], [3.434, 0.5, 15.98], [9.099, 7.199, 15.79], [0.99, 2.204, 17.332], [7.057, 10.206, 13.565], [3.49, 5.45, 15.424], [5.989, 5.77, 16.684], [9.73, 4.432, 13.15], [9.942, 2.618, 15.518], [5.328, 7.858, 16.392], [9.785, 5.824, 20.118], [2.392, 7.074, 14.98], [1.218, 6.771, 11.613], [7.856, 2.994, 17.833], [10.004, 0.546, 14.732], [1.26, 0.594, 15.822]]}, "structure_after_r2SCAN": {"cell_angstrom": [10.5, 10.5, 29.0], "elements": "O Si O O O O Si O O O Si O O O Si O O Si O Si O Si O O O Si O Si Si O Si Si O O O O Si O O O O O Si O O O O O Si Si Si Si O O O O O O O O Si O O Si Si Si O O Si O Si O Hf O O O Hf Hf Hf O O O Hf Hf O O O Hf Hf O O Hf O O O O Hf O O Hf Hf Hf O O O O O O Hf O Hf O O O O O Hf O Hf Hf O Hf O Hf O O O O O O Hf O Hf O O O O O Hf Hf O O O O O O O O O Tm Tm Tm O O O Tm O Tm O Tm Tm O Tm O", "tags": "10101111011001011011101010001011110111000010000100101010010000010110110022222221112212211212111112211222112221112121212121212121221122121211121111111111111111111111", "positions_angstrom": [[8.104, 2.873, 13.584], [9.276, 6.598, 8.827], [1.46, 10.209, 10.449], [2.996, 5.014, 5.11], [7.842, 2.16, 11.134], [4.552, 7.767, 14.235], [8.981, 7.414, 11.653], [8.041, 0.123, 15.679], [1.563, 6.036, 6.841], [8.746, 6.48, 10.34], [10.487, 10.162, 11.13], [9.256, 2.443, 7.395], [2.486, 1.594, 8.835], [6.931, 10.24, 10.768], [8.118, 1.306, 7.284], [9.415, 0.309, 10.073], [2.126, 5.321, 10.036], [5.619, 5.34, 8.381], [3.72, 0.886, 11.158], [2.84, 0.389, 9.898], [10.358, 8.721, 15.39], [3.418, 9.474, 7.364], [5.059, 8.888, 11.84], [8.483, 7.932, 8.309], [3.096, 2.438, 13.295], [4.455, 5.193, 5.813], [5.246, 6.572, 5.451], [1.819, 4.564, 6.178], [6.594, 9.316, 12.022], [4.248, 5.209, 7.471], [4.115, 1.265, 12.711], [1.12, 4.07, 10.128], [3.983, 4.258, 11.819], [10.4, 4.665, 11.017], [0.328, 7.123, 8.774], [6.644, 4.272, 12.023], [7.038, 9.534, 14.992], [1.767, 2.97, 11.146], [0.644, 3.569, 8.682], [4.739, 2.2, 7.527], [10.146, 8.079, 6.399], [4.772, 8.794, 6.788], [4.371, 7.686, 12.667], [6.522, 4.073, 7.862], [7.016, 1.912, 6.25], [3.622, 9.763, 8.967], [6.17, 6.789, 7.909], [7.595, 8.04, 12.058], [5.922, 2.996, 6.771], [5.887, 7.631, 6.536], [7.893, 0.88, 10.163], [8.675, 8.676, 6.883], [5.629, 1.926, 12.636], [8.685, 10.321, 6.932], [10.326, 0.26, 12.585], [0.257, 4.085, 6.074], [2.465, 3.141, 6.699], [2.768, 7.427, 12.482], [2.119, 8.528, 7.217], [7.323, 1.287, 8.698], [10.026, 3.853, 7.528], [3.101, 0.407, 6.631], [5.366, 3.873, 5.511], [5.328, 5.039, 11.5], [0.922, 7.451, 7.28], [6.999, 2.729, 12.402], [10.514, 3.822, 17.863], [9.201, 5.213, 7.928], [2.609, 3.66, 12.372], [5.427, 5.294, 9.931], [3.167, 1.871, 7.379], [7.318, 8.254, 6.046], [10.144, 1.887, 22.103], [8.789, 8.891, 23.564], [3.538, 5.387, 23.574], [8.788, 5.386, 23.565], [10.156, 5.386, 22.096], [7.487, 3.634, 23.202], [10.156, 8.888, 22.095], [4.793, 3.838, 17.982], [7.41, -0.024, 18.752], [9.716, 8.746, 19.961], [2.242, 7.136, 23.203], [7.493, 7.137, 23.195], [4.75, 5.45, 20.031], [8.73, 0.151, 21.613], [6.339, 1.889, 23.631], [6.689, 0.881, 17.189], [3.444, 7.126, 19.408], [3.48, 3.629, 21.622], [4.536, 6.816, 17.808], [2.234, 0.139, 23.21], [9.621, 6.972, 17.714], [4.29, 8.931, 19.895], [0.952, 6.104, 16.059], [3.082, 2.388, 16.204], [1.115, 9.022, 17.013], [1.086, 1.887, 23.633], [6.009, 3.634, 21.818], [9.104, 3.606, 19.282], [6.071, 5.484, 18.419], [4.904, 5.387, 22.101], [0.76, 3.634, 21.82], [6.348, 5.392, 23.623], [4.772, 1.963, 20.062], [2.725, 8.453, 15.945], [3.492, 7.139, 21.619], [6.008, 0.141, 21.819], [4.892, 1.888, 22.11], [9.766, 6.544, 12.784], [9.202, 0.071, 19.403], [6.26, 2.434, 15.723], [6.349, 8.886, 23.625], [2.328, 2.08, 19.11], [6.019, 7.139, 21.807], [7.674, 5.033, 19.473], [7.487, 0.14, 23.202], [7.457, 7.969, 15.115], [4.903, 8.889, 22.103], [8.638, 7.009, 19.473], [3.53, 1.89, 23.591], [0.782, 5.737, 18.028], [8.731, 3.628, 21.614], [3.531, 3.553, 19.554], [1.097, 5.39, 23.627], [1.696, 7.615, 18.51], [3.538, 8.89, 23.575], [9.875, 1.897, 19.976], [0.76, 0.141, 21.82], [3.479, 0.151, 21.624], [8.211, 3.298, 15.723], [10.306, 0.066, 17.774], [2.235, 3.634, 23.21], [8.78, 1.889, 23.582], [2.389, 5.189, 19.087], [0.771, 7.138, 21.81], [9.04, 4.919, 14.942], [8.744, 7.139, 21.609], [3.701, 0.354, 19.344], [4.599, 3.586, 16.05], [4.819, 0.766, 17.706], [1.096, 8.884, 23.626], [2.436, -0.216, 17.931], [5.759, 9.676, 15.982], [4.031, 0.124, 13.779], [1.653, 4.791, 13.105], [10.17, 8.496, 11.208], [6.998, 7.304, 18.473], [5.268, 6.44, 12.218], [3.582, 0.028, 15.847], [9.313, 6.927, 15.592], [1.139, 1.851, 17.203], [6.907, 10.017, 13.448], [4.07, 5.386, 15.365], [6.601, 5.156, 16.459], [9.916, 4.32, 13.107], [9.917, 2.292, 15.542], [5.542, 7.106, 15.943], [10.097, 5.455, 19.878], [2.527, 6.695, 14.748], [1.217, 6.628, 11.3], [7.982, 2.636, 17.761], [10.082, 0.279, 14.691], [1.409, 0.3, 15.684]]}, "notes_on_the_results": {"known_limit": "Where our DFT code holds a lanthanide's 4f shell in the core, it uses pslibrary's PAW files with an added f projector. That projector was set by agreement with VASP, so a repeat in VASP isn't wholly independent. "}, "run_times": ["melt and quench of 2 cells with the learned potential PET-MAD, 64 runs (164 atoms): 2,026 to 4,630 s each on 4 vCPUs (AMD EPYC, Intel Xeon).", "r²SCAN relaxation in our DFT code, 127 runs (164 atoms): 117 to 1,345 s each on 16 vCPUs (AMD EPYC, Intel Xeon).", "HSE06 single point in our DFT code, 4 runs (164 atoms): 503 to 930 s each on 16 vCPUs (AMD EPYC, Intel Xeon)."]}